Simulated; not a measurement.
{"formula": "NaBa4P3O", "space_group": "I4/mcm", "property": "refractive index and optical absorption", "method": {"name": "r²SCAN+rVV10 by independent particles, moved to HSE06's gap, without excitons, local fields, phonons or spin–orbit coupling", "program": "dft", "known_error": "In our tests on 54 crystals with direct gaps over 1.2 eV, it missed the refractive index measured below the gap by 3% on average, while Abbe numbers were about a quarter too high, and absorption near the edge was often only half the measured."}, "notes": ["Local fields, which are strong in a molecule or a molecular ion, would lower the index most along its bonds, and can halve the birefringence.", "The onsets share the error of HSE06's gap. In our tests on 150 semiconductors to which it gave 1 to 4 eV, HSE06 missed the measured gap by 0.3 eV on average, and was up to about 1 eV too narrow in ionic ones.", "Coordinates of k are in the reciprocal axes of the conventional cell.", "The remaining notes are on the crystal's structure and ground state.", "The gap in r²SCAN+rVV10 is typically 20 to 30% too narrow, by our tests."], "caution": "Some of these results are doubtful; see the notes after them.", "structure": {"cell": {"a": 7.976, "c": 15.835}, "sites": [["Na", "4c", 0, 0, 0], ["Ba", "16l", 0.1733, 0.6733, 0.149], ["P", "4a", 0, 0, 0.25], ["P", "8h", 0.3987, 0.8987, 0], ["O", "4b", 0, 0.5, 0.25]], "relaxed_in": "r²SCAN+rVV10", "starting_structure": "a guess, made by putting other elements into a known structure and scaling its cell"}, "values": {"refractive_index_at_long_wavelengths": 2.63, "electronic_permittivity": 6.9, "refractive_index_at_589_nm": 2.93, "refractive_index_at_589_nm_by_polarisation": {"across c": 2.88, "along c": 3.04}, "birefringence_at_long_wavelengths": 0.049, "birefringence_at_589_nm": 0.163, "abbe_number": null, "onset_of_direct_absorption_at_1_per_μm_eV": 1.79, "onset_above_band_gap_eV": 0.32, "onset_of_direct_absorption_at_10_per_μm_eV": 2.67, "direct_absorption_at_589_nm_per_μm": 6.6, "efficiency_of_an_ideal_solar_cell_0.5_μm_thick_by_direct_absorption_percent": 21.1}, "ground_state": {"method": "r²SCAN+rVV10", "program": "dft", "energy_above_hull_meV_per_atom": 11, "magnetic_order": "none"}, "notes_on_the_results": {"notes": ["Every transition is moved up by 0.36 eV, which makes the least direct gap 1.79 eV, as in HSE06. The band gap in HSE06 is 1.47 eV, and without phonons nothing is absorbed between the two.", "The transition across r²SCAN+rVV10's least direct gap, at a point near k = (0.3, 0.3, 0), is weak: its Kane energy 2|p|²/m is 0.48 eV, as a mean over polarisations (0.72 across c and 0.00 along c). The first transition at that point whose mean Kane energy is 1 eV or more lies 1.56 eV higher.", "Some polarisation reaches 1 per μm at 1.79 eV, and at 2.02 eV all of them do, a spread of 0.22 eV. By axis, it is first reached at 1.79 eV across c and 2.02 eV along c.", "Up to 9 eV, the mean ε₂, smoothed by 0.1 eV, has peaks of 1.7 at 2.1 eV, 11 at 4.1 eV and 8.1 at 5.5 eV.", "Light of 589 nm lies above the direct gap, so the index there is the real part of a complex one, which we haven't tested and which can change fast with the wavelength. The mean index rises by 0.1155 from 656 to 486 nm, for an Abbe number of 16.7, which doesn't count, since the crystal absorbs at or near those wavelengths.", "Sunlight (AM1.5G) offers 30.0 mA/cm² above the band gap of 1.47 eV, of which a film 500 nm thick on a mirror, with no reflection at its front, absorbs 19.6 by direct transitions. With only the radiative loss of a perfect absorber with that gap, a film's efficiency would be 21.1%. With so indirect a gap a real film also absorbs with a phonon's help, as silicon does, and could be far more efficient."]}, "run_times": {"this_property": ["HSE06 single point with band energies (18 atoms, 32 k-points, bands at 5 k-points): 42 s on 16 vCPUs (Intel Xeon).", "r²SCAN+rVV10 single point with independent-particle optics (18 atoms, 32 k-points, 200 bands, k·p interpolation between the k-points): 1.8 min on 4 vCPUs (Intel Xeon).", "r²SCAN+rVV10 single point with independent-particle optics (18 atoms, 32 k-points, 1 k-point for the optics, 68 empty bands): 83 s on 4 vCPUs (Intel Xeon).", "Together these used 24 vCPU-minutes."]}}